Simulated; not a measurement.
{"fragment": "CH2CHCHCH2O", "formula": "C4H6O", "face": "Ru(0001)", "about": "Part of a network of reactions for the thermal atomic layer deposition of Ru on itself. The slab was cut from the crystal at rev-vdW-DF2's lattice (a = 2.711, c = 4.276 Å), and is 6.4 Å thick, with its lowest 50% of atoms held. In rev-vdW-DF2's tests of this slab with Cl, CO and an adatom, a finer k-mesh than the energies' moved an energy of adsorption by up to 0.01 eV (0.5%), a wider cell (where the site was the same) by 0.01 eV (0.6%), and more held layers by 0.07 eV (3.3%), where the percentages are of those energies' mean size.", "method": "Plane-wave PAW DFT. rev-vdW-DF2 made the structures and vibrations, from starts that learned potentials proposed, and r²SCAN+rVV10, optB88-vdW and RPBE are single points on those structures. optB88-vdW is close kin to rev-vdW-DF2, so their agreement shows little, and RPBE has no dispersion, so it binds large fragments too weakly. A star marks what is adsorbed. Each fragment is alone in its cell on a clean face, where a film that grows is crowded and rough. Energies are electronic, with no zero-point energy unless they say so. The slab is Ru64, with its lowest 32 atoms held, in a cell of 1.02 nm² by 22.5 Å, with a dipole correction. Its k-mesh is 2×2 shifted for structures and 3×3 shifted for energies, which are extrapolated from a Gaussian smearing of 0.2 eV. Each energy had a search for lower electronic states. rev-vdW-DF2's also tested for a magnet, and the other methods have spin only where it found one. Free molecules and solids were relaxed in rev-vdW-DF2 too, in cells and meshes of their own, and each method has one cutoff for them and the slab. Atoms count as bonded within 1.22 times the sum of their covalent radii plus 0.1 Å, and hollows of different stacking aren't told apart. Wavenumbers are with the slab held still, so by the reduced mass the stretch of a bond to one of its atoms is too low, by up to about half where that atom is much the lighter.", "search": "The learned potential PET-MAD relaxed 112 starts, which were made by docking it at random sites. It then tried 96 changes to the lowest. Another learned potential relaxed 144 more starts. DFT relaxed 5 of the proposed structures.", "known_errors": ["Against 9 binding energies of H, O and small molecules on Ru, Rh and Ir, derived from measurements, the mean absolute error was 0.33 eV (29% of the mean size) in rev-vdW-DF2, 0.49 (43%) in r²SCAN+rVV10, 0.33 (29%) in optB88-vdW and 0.29 (25%) in RPBE. In rev-vdW-DF2, all of them were too strong. RPBE's error is mostly that of NH₃ and two alkanes, which it binds too weakly or not at all. In rev-vdW-DF2, 7 differences between them of over 0.2 eV (0.61 on average) were 25% off, and 100% had the right sign. So rev-vdW-DF2 missed our pass mark (0.2 eV and 25%, with differences under 50% off and 85% right in sign). Trends between faces are barely tested. No measured case had a halogen, a precursor or a large ligand, or was on Mo or a compound.", "A random 75 early fragments were searched again, about three times as hard and from another seed. In rev-vdW-DF2 that found a state over 0.1 eV lower (3% of a mean formation energy) in 6 of them, by at most 0.8 eV. The larger ones among them had had about 50 to 65 starts on PET-MAD, where later ones have 112."], "first_starts_that_became_something_else_on_PET-MAD": {"CH2CHCHCHO* + H*": 16, "CH2CHCHCO* + 2 H*": 6}, "formation_energy_eV": {"reaction": "4 CH4(g) + H2O(g) → CH2CHCHCH2O* + 6 H2(g)", "rev-vdW-DF2": 2.64, "r²SCAN+rVV10": 2.88, "optB88-vdW": 2.64, "RPBE": 4.72, "range": "2.08 eV, 65% of their mean size (0.24 eV without RPBE)", "signs": "agree"}, "in_rev-vdW-DF2": {"bonded": "C to 1 Ru (×2); C to 2 Ru; O to 2 Ru", "bonds_to_the_slab_Å": {"C1–Ru(s)": [2.17], "C4–Ru(s)": [2.53, 2.53], "C6–Ru(s)": [2.18], "O11–Ru(s)": [2.12, 2.13]}, "own_bonds_Å": {"C1–C4": 1.44, "C4–C6": 1.45, "C6–C8": 1.52, "C8–O11": 1.44}, "bader_charge_e": -0.75, "bader_charges_e": {"C1": -0.15, "C4": -0.12, "C6": -0.13, "C8": 0.47, "O11": -0.98}, "work_function_eV": {"clean": 5.3, "with_it": 4.54}, "d_band_centre_of_the_bonded_atoms_when_clean_eV": -1.46, "largest_move_of_a_slab_atom_Å": 0.05, "wavenumbers_cm-1": "95 107 125 262 271 290 357 397 452 530 599 681 782 824 880 908 938 975 994 1111 1178 1206 1300 1317 1360 1422 1431 2854 2908 2960 2995 3011 3070", "poses_and_their_eV_above_it_on_the_structures_mesh": [["C to 1 Ru (×2); C to 2 Ru; O to 2 Ru", 0.0], ["C to 1 Ru (×3); O to 2 Ru", 0.01], ["C to 2 Ru; C to 1 Ru (×2); O to 2 Ru", 0.09], ["C to 1 Ru (×3); O to 1 Ru", 0.26], ["C to 1 Ru (×3); O to 1 Ru", 0.31]], "structure_Å": "C1 0.00 0.00 2.21; H2 0.87 0.57 2.57; H3 -0.95 0.36 2.60; C4 0.14 -1.43 2.11; H5 -0.80 -2.01 2.23; C6 1.36 -2.19 2.20; H7 1.21 -3.21 2.56; C8 2.64 -1.55 2.70; H9 3.24 -2.30 3.24; H10 2.43 -0.71 3.39; O11 3.49 -1.02 1.66; Ru(s) -0.12 0.02 0.04; Ru(s) 1.23 -2.37 0.03; Ru(s) 3.95 -2.30 0.03; Ru(s) 2.65 0.00 0.00"}, "run_times": ["a search for a fragment's poses with the learned potential PET-MAD (75 atoms): 508 s on 16 vCPUs (AMD EPYC).", "relaxations with a learned potential, and not DFT (75 atoms): 27 s on one shared H100.", "rev-vdW-DF2 relaxation of a slab, 6 runs (64 to 75 atoms): 29 to 203 s each on 16 vCPUs (AMD EPYC, Intel Xeon).", "rev-vdW-DF2 single point on a slab, with a search for lower electronic states, 3 runs (64 to 75 atoms): 16 to 373 s each on 16 vCPUs (AMD EPYC).", "r²SCAN+rVV10 single point on a slab, with a search for lower electronic states, 2 runs (64 to 75 atoms): 130 to 236 s each on 16 vCPUs (AMD EPYC).", "optB88-vdW single point on a slab, with a search for lower electronic states, 2 runs (64 to 75 atoms): 32 to 65 s each on 16 vCPUs (AMD EPYC).", "RPBE single point on a slab, with a search for lower electronic states, 2 runs (64 to 75 atoms): 24 to 53 s each on 16 vCPUs (AMD EPYC, Intel Xeon).", "rev-vdW-DF2 force constants of an adsorbate by finite differences in the DFT code, 2 runs (75 atoms): 552 to 596 s each on 16 vCPUs (AMD EPYC)."]}